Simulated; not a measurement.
{"film": "amorphous In–Ga–Zn oxide (In:Ga:Zn = 3:1:2)", "defect": "two H in an oxygen vacancy", "method": "Plane-wave PAW DFT in VASP 6.6.1, with the potentials In_d, Ga_d_GW, Zn, O and H, at 450 eV, in a periodic amorphous cell of about 72 metal atoms, made self-consistent at the one k-point (¼, ¼, ¼). Each run begins with a rough one in PBEsol, which in a charged cell gives a BRMIX warning, as it starts from neutral atoms. Every run is a single point at a structure that r²SCAN relaxed in our DFT code, in a cell that a learned potential had quenched. A defect's structure is a minimum from a search about one site. It needn't be the lowest there, nor its charge the stable one. The cell has one defect for about 100 O, and a uniform background cancels any charge. Its O are matched to the perfect film's by the least movement, which also names any vacant site, and a distance from the defect is from the nearest of that site and its H. r²SCAN and LAK are meta-GGAs, and HSE06 is a screened hybrid. A shift is a core electron's binding energy, as XPS sees it, less its element's mean in the perfect cell. An initial-state shift has no hole, and is that of the depth of r²SCAN's 1s level, for the metals too. A shift with the hole comes from the cost in total energy of taking an electron from one atom's O 1s, In 3d, Ga 2p or Zn 2p shell and out of the cell, while the valence electrons relax, without spin, and the atoms and the other core electrons are held. That cost less the 1s level's depth is set against its mean over eight O, or two atoms of that metal, drawn at random from the perfect cell, and the difference is added to the initial-state shift. A defect's cell is aligned with the perfect one on the levels of the half of the atoms that lie furthest from the defect. The atoms described are any hydroxyl's O, the nearest metal to any H on metal and, where electrons are trapped, the nearby metal or pair of metals whose spheres gain most s electrons in r²SCAN. Beside an H, those must also match the metals that hold the electrons in our DFT code. If that leaves no O or no metal, the most changed one is added, which is that within 4 Å whose 1s level the defect moves most, up or down. In, Ga and Zn count as bonded to O within 2.65, 2.35 and 2.5 Å, and to H within 2.45, 2.2 and 2.25, and H to O within 1.3.", "film's_making": "The film is modelled by 7 cubic, periodic and stoichiometric cells of 168 atoms, with no surface and no hydrogen of their own. A learned potential cooled each from a melt, at 10 K/ps from 1,900 to 700 K, at no pressure. 1 more of this film's cells was dropped for beginning to crystallise. r²SCAN relaxed the cells to zero pressure, though a cube keeps a shear stress of about 1 GPa, and aged them: it put a vacancy (neutral, and +2) or a proton at each O, or a hydride beside each metal atom, relaxed, undid that and relaxed again, and kept any form that was over 0.04 eV lower with no O–O or metal–metal bond. A wider search can still find lower ones. A sputtered or ALD film isn't made so, and its structure may differ.", "known_errors": "An initial-state shift can have the wrong sign beside a defect: in our first 450 or so defects, r²SCAN's hole added 0.4 to 1.0 eV at a hydroxyl, and took 0.3 to 1.0 eV from a metal with trapped electrons, 0.2 ± 0.1 from a hydride's metal and 0.1 ± 0.2 from an O beside a vacancy. Beside a charged defect that was alone, with no free carriers, the shifts would be roughly 0.2 eV higher for each positive charge and lower for each negative one, which can be 100% of them, and that isn't added. The few drawn atoms leave the zero of the shifts with a hole unsure by about 0.04 eV, or 8% of a shift of 0.5 eV. In five defects' cells, a cutoff of 600 eV or four k-points moved r²SCAN's shifts by at most 0.01 eV, or 2% of their mean size. Between gases, such shifts were within about 5% of those of PySCF with all electrons, though each metal had only two or three gases. No larger cell was tried, and no second code has repeated a film.", "lab_check": "Against hydroxyls' measured O 1s shifts in eight crystalline hydroxides and oxyhydroxides, r²SCAN's were 14% (0.16 eV) off on average, mostly too small, which passes our bar of 25%. LAK's and HSE06's were 12% off. In amorphous InGaZnO₄, ZnGa₂O₄ and ZnAl₂O₄, seven separations of O 1s from a metal's line, less the same in that metal's own oxide, were 92% (0.23 eV) off in r²SCAN, which misses that bar, though the sources themselves scatter by 0.1 to 0.3 eV. The shifts of metal–metal bonds in GaSe and InSe had the right sign and were 33% too small, but are too few for a test. No shift at a vacancy or a hydride was checked.", "series": "XPS shifts: pairs of H in oxygen vacancies in amorphous In–Ga–Zn oxide (In:Ga:Zn = 3:1:2)", "cell": {"name": "cell 2, site 145", "atoms_with_no_defect": "In36 Ga12 Zn24 O96", "side_Å": 12.87, "film's_density_g/cm³": 6.19}, "charge": "0", "hydrogen_is": "two H on metals", "metals_about_the_vacant_site_in_the_perfect_film": "In2Ga", "atoms_within_4_Å_of_the_defect_or_described_below,_by_their_numbers_in_this_cell,_xyz_in_Å": "the vacant site: 0.30 0.81 -1.03; H 167: 0.00 0.00 0.00; H 168: 0.28 1.13 -2.22; Ga 46: 0.06 2.78 -1.85; In 9: -0.20 -0.89 -1.55; In 2: 1.59 0.92 1.00; O 133: 0.85 2.67 -0.03; Zn 68: 1.59 0.14 -4.07; O 101: -1.14 2.93 -3.37; O 149: 1.88 3.25 -2.48; O 99: -0.24 1.53 2.18; O 127: 1.67 -1.02 1.86; O 158: -0.34 -2.66 -0.34; Ga 43: -0.39 2.03 -4.76; O 93: -0.13 0.21 -4.90; O 146: -1.80 -0.76 -2.83; O 81: 1.54 -1.46 -2.64; Zn 51: -1.21 -0.10 2.68; O 73: -1.65 3.02 -0.64; O 141: 3.27 0.59 -0.50; Ga 45: -0.74 2.89 0.97; O 134: 3.22 0.90 -3.37; In 8: 0.42 -2.85 1.65; Zn 57: 3.48 2.20 -1.84; O 119: 1.46 2.36 -5.19; O 136: -1.16 -2.03 2.79; In 13: 3.52 -0.80 -2.21; O 85: 0.13 4.90 -1.59", "about_this_form": ["The film doesn't go back once this defect is undone, so its changes include a lasting rearrangement."], "atoms": [{"line": "O 1s of atom 85", "is": "the most changed O within 4 Å", "neighbours_(and_how_many_O_each_metal_has)": "Zn at 1.89 Å (5 O), Ga at 2.01 Å (5 O), In at 2.13 Å (5 O), Ga at 2.13 Å (5 O)", "from_the_defect_Å": 3.83, "in_the_perfect_film": "Zn at 1.89 Å (4 O), Ga at 1.95 Å (6 O), In at 2.07 Å (5 O)", "moved_from_there_Å": 0.33, "initial-state_shift_in_r²SCAN_eV": 0.1, "of_which_the_change_from_the_perfect_film_eV": 0.51, "shift_with_the_hole_eV": {"r²SCAN": 0.18, "LAK": 0.19, "HSE06": 0.18}}, {"line": "In 3d of atom 9", "is": "the nearest metal to an H on metal", "neighbours": "O at 2.05, 2.14 and 2.15 Å; H at 1.80 and 2.18 Å; nearest metal Zn at 3.25 Å", "from_the_defect_Å": 1.8, "in_the_perfect_film": "O at 2.04, 2.13, 2.17, 2.19 and 2.33 Å; nearest metal Zn at 3.21 Å", "moved_from_there_Å": 0.52, "initial-state_shift_in_r²SCAN_eV": 0.36, "of_which_the_change_from_the_perfect_film_eV": 0.22, "shift_with_the_hole_eV": {"r²SCAN": 0.14, "LAK": 0.11, "HSE06": 0.18}}, {"line": "Ga 2p of atom 46", "is": "the nearest metal to an H on metal", "neighbours": "O at 1.94, 1.99, 1.99, 2.11 and 2.13 Å; H at 1.71 Å; nearest metal Ga at 2.87 Å", "from_the_defect_Å": 1.71, "in_the_perfect_film": "O at 1.90, 1.91, 1.94, 2.00 and 2.02 Å; nearest metal Ga at 2.84 Å", "moved_from_there_Å": 0.32, "initial-state_shift_in_r²SCAN_eV": 0.0, "of_which_the_change_from_the_perfect_film_eV": 0.14, "shift_with_the_hole_eV": {"r²SCAN": -0.22, "LAK": -0.18, "HSE06": -0.23}}], "other_atoms_within_4_Å": {"columns": "the atom (and its neighbours), its distance from the defect in Å, its initial-state shift in r²SCAN, and the change in that from the perfect film, in eV", "rows": ["In 2 (5 O and 1 H, was 6 O) 2.10 0.33 0.23", "O 133 (InGa2, was InGa3) 2.18 -0.18 0.16", "Zn 68 (5 O) 2.47 0.17 0.14", "O 101 (Ga2Zn) 2.56 0.03 -0.07", "O 149 (InGa2Zn) 2.67 -0.25 0.01", "O 99 (In2GaZn) 2.67 0.60 0.10", "O 127 (In3) 2.70 -0.23 0.24", "O 158 (In2Ga) 2.71 0.06 -0.02", "Ga 43 (4 O) 2.77 -0.22 -0.04", "O 93 (In2GaZn) 2.86 -0.25 0.03", "O 146 (In2Zn, was In2Zn2) 2.88 -0.30 -0.29", "O 81 (In3Zn) 2.92 0.29 0.20", "Zn 51 (4 O) 2.95 0.44 0.34", "O 73 (Ga2Zn2) 2.98 0.44 0.02", "O 141 (In3Zn) 3.02 0.40 0.11", "Ga 45 (4 O, was 5 O) 3.07 0.41 0.10", "O 134 (InZn3) 3.17 0.11 0.12", "In 8 (5 O) 3.32 0.28 -0.18", "Zn 57 (5 O) 3.40 -0.17 -0.06", "O 119 (InGa2Zn) 3.42 0.28 -0.33", "O 136 (InGaZn2, was In2Zn2) 3.64 0.18 0.11", "In 13 (5 O) 3.78 0.33 0.15"]}, "initial-state_shifts_in_r²SCAN_of_the_cell's_95_O": {"mean_change_from_the_perfect_film_of_the_15_within_4_Å_eV": 0.06, "greatest_eV": {"here": 0.71, "at_the_same_sites_in_the_perfect_film": 1.02}, "number_over_+0.8_eV": {"here": 0, "at_the_same_sites_in_the_perfect_film": 1}}, "mean_seconds_for_one_hole_on_16_vCPUs,_with_the_last_two_starting_from_r²SCAN's_orbitals": {"the start in PBEsol": 223, "r²SCAN": 411, "LAK": 512, "HSE06": 2554}, "run_times": ["r²SCAN ground state, with core levels and field gradients, in VASP, 2 runs (168 to 169 atoms): 549 to 581 s each on 16 vCPUs (AMD EPYC, Intel Xeon).", "single points with a core hole in r²SCAN, then LAK, then HSE06, in VASP, 3 runs (169 atoms): 2,311 to 4,411 s each on 16 vCPUs (AMD EPYC).", "LAK ground state, with core levels and field gradients, in VASP (169 atoms): 696 s on 16 vCPUs (Intel Xeon).", "HSE06 ground state, with core levels and field gradients, in VASP (169 atoms): 3,029 s on 16 vCPUs (AMD EPYC)."]}